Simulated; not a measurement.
{"formula": "Sc5SeS5", "space_group": "C2/m", "property": "Bader charges", "method": {"name": "r²SCAN, with Bader's analysis of the density", "program": "our DFT code", "known_error": "In our tests on over 100 crystals, our DFT code's and VASP's mean charges of an element differed by 0.01 e in the median, and by about 0.3 e at most, in perchlorates, where our DFT code's match a calculation with all the electrons."}, "notes": ["Sites are numbered by element in the order of the structure's list, and are given only where an element's atoms differ by 0.05 e or more.", "A Bader charge is not an oxidation state: in a salt it's usually smaller, and in an alloy it also counts how the atoms share the space.", "Our own script averages the atoms' charges, and gives any maximum of the density on a bond between two like atoms of a non-metal or metalloid to those atoms.", "Electrons between the atoms, as in an electride, count as an atom's unless the density has a maximum there."], "structure": {"cell": {"a": 11.686, "b": 5.246, "c": 7.414, "beta": 108.2}, "sites": [["Sc", "2a", 0, 0, 0], ["Sc", "4i", 0.3315, 0, 0.6529], ["Sc", "4i", 0.3368, 0, 0.1813], ["Se", "2b", 0, 0.5, 0], ["S", "2d", 0, 0.5, 0.5], ["S", "4i", 0.1654, 0, 0.3316], ["S", "4i", 0.1722, 0, 0.8412]], "relaxed_in": "r²SCAN", "starting_structure": "a calculated one from the Alexandria database"}, "values": {"mean_charges_e": {"Sc": 1.72, "Se": -1.49, "S": -1.42}, "charges_of_unlike_sites_e": {"Sc1": 1.69, "Sc2": 1.71, "Sc3": 1.74, "S1": -1.36, "S2": -1.45, "S3": -1.42}, "mean_basin_volumes_Å3": {"Sc": 10.6, "Se": 27.0, "S": 27.2}}, "ground_state": {"method": "r²SCAN", "program": "our DFT code", "energy_above_hull_meV_per_atom": 42, "magnetic_order": "none"}, "run_times": {"this_property": ["Our DFT code, r²SCAN single point with Bader charges (11 atoms, 450 k-points): 11 s on 16 vCPUs (AMD EPYC)."]}}